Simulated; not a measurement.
{"formula": "CsCaZrF7", "space_group": "Cmcm", "property": "band gap", "method": {"name": "HSE06, without phonons or spin–orbit coupling, but for the values that name the coupling", "program": "dft"}, "notes": ["Coordinates of k are in the reciprocal axes of the conventional cell."], "values": {"band_gap_eV": 8.41, "gap_type": "direct", "valence_top_at": "zone-boundary point k = (0, 1, 0)", "conduction_bottom_at": "zone-boundary point k = (0, 1, 0)", "least_direct_gap_eV": 8.41, "band_gap_with_spin_orbit_eV": 8.41}, "structure": {"cell": {"a": 6.886, "b": 11.402, "c": 8.632}, "sites": [["Cs", "4a", 0, 0, 0], ["Ca", "4c", 0, 0.3099, 0.25], ["Zr", "4c", 0, 0.692, 0.25], ["F", "4c", 0, 0.5116, 0.25], ["F", "8f", 0, 0.301, 0.5146], ["F", "8g", 0.1758, 0.8435, 0.25], ["F", "8g", 0.2067, 0.1442, 0.25]], "relaxed_in": "r²SCAN", "starting_structure": "a guess, made by putting other elements into another crystal's structure, and relaxing or resizing it with learned potentials"}, "ground_state": {"method": "r²SCAN", "program": "dft", "energy_above_hull_meV_per_atom": 0, "band_gap_eV": 6.82, "magnetic_order": "none"}, "notes_on_the_results": {"notes": ["Spin–orbit coupling doesn't change the gap in r²SCAN on this structure, and so is taken not to change HSE06's."], "on_the_method": {"known_error": "In our tests on 19 halides to which it gave over 6 eV, HSE06 was 2 eV narrower than the measured gap on average."}}, "run_times": {"this_property": ["HSE06 single point with band energies (20 atoms, 3×3×3 k-mesh, bands at 6 k-points): 20 s on 16 vCPUs (AMD EPYC).", "r²SCAN+SOC single point with band energies (20 atoms, 36 k-points, with a search for the band edges over many further k-points): 20 s on 16 vCPUs (AMD EPYC).", "Together these used 11 vCPU-minutes.", "Of these, the runs added for a study of the band edges with spin–orbit coupling (methods run: r²SCAN+SOC) used 5.3 vCPU-minutes.", "A calculation may also rest on runs that weren't added for it."]}}